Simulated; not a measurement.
{"formula": "MgNiGe3", "space_group": "Cmmm", "property": "optical response and colour of a metal", "method": {"name": "r²SCAN", "program": "dft", "known_error": "In our tests on 21 metals, its reflectance near 633 nm missed the measured one by 4 percentage points in the median, but by 19 to 28 in copper, TiN and AuAl₂, and in an earlier test by 38 in VN."}, "notes": ["The spectrum is that of independent particles, without local fields or spin–orbit coupling. The free electrons' damping isn't calculated, but taken as 0.1 eV. The transitions between bands are smeared by 0.1 eV, and their lifetimes, which would smooth peaks and dips, are left out.", "A reflectance is a flat surface's at normal incidence, and the colour is that of its mirror reflection in daylight. They and ε are means over polarisations. The film is free-standing and has that mean ε, and the sunlight is AM1.5G. The sphere is far smaller than the wavelength, and a value for a range is a mean over photon energy.", "The lowest plasmon is taken as the first energy at which ε₁ rises through zero with an ε₂ under 2, or under 5 if that zero is sharp. The strongest peak of energy loss can lie far higher. Over 8 eV ε₁ often grazes zero, so the plasmon can be many eV wide, and another zero could have counted. Its energy hasn't been tested against measurement."], "structure": {"cell": {"a": 3.934, "b": 21.851, "c": 4.011}, "sites": [["Mg", "4i", 0, 0.1632, 0], ["Ni", "4j", 0, 0.3873, 0.5], ["Ge", "4i", 0, 0.4432, 0], ["Ge", "4j", 0, 0.0567, 0.5], ["Ge", "4j", 0, 0.2835, 0.5]], "relaxed_in": "r²SCAN", "starting_structure": "a guess, made by putting other elements into a known structure and scaling its cell"}, "values": {"unscreened_plasma_energy_of_free_electrons_eV": 4.88, "least_unscreened_plasma_energy_over_polarisations_eV": 2.58, "polarisation_of_plasmon_and_onset": "along c", "lowest_plasmon_eV": 16.26, "interband_onset_eV": null, "reflectance_percent": {"450 nm": 53, "550 nm": 53, "633 nm": 55, "650 nm": 56}, "permittivity_at_633_nm": {"ε1": 1.5, "ε2": 21}, "interband_ε2": {"0.5 eV": 48, "0.75 eV": 44, "1 eV": 30, "1.25 eV": 24, "1.5 eV": 23, "2 eV": 21, "3 eV": 18, "5 eV": 9.7}, "colour_CIELAB": {"L*": 78, "a*": 2, "b*": 0, "C*": 2}, "sunlight_absorbed_by_an_opaque_piece_percent": 39, "daylight_through_a_10_nm_film_percent": 21, "width_of_hyperbolic_range_eV": 0.0, "absorption_of_a_small_sphere_in_water_um2_per_um3": {"400 to 700 nm": 14, "700 to 1350 nm": 4.9}, "mean_interband_ε2_from_800_to_2500_nm": 33}, "ground_state": {"method": "r²SCAN", "program": "dft", "energy_above_hull_meV_per_atom": 126, "magnetic_order": "none"}, "notes_on_the_results": {"notes": ["The free electrons' plasma energy is 4.88 eV (5.4 along a, 2.6 along b and 6.0 along c). The plasmon is given for light polarised along c, where the crystal conducts best. That polarisation's ε₁ first rises through zero at 2.17 eV, but with an ε₂ of 15 that is too damped to count as a plasmon. The lowest zero that is sharp, or has little loss, is the plasmon at 16.26 eV.", "For light polarised along c, the ε₂ of the transitions between bands is already over 1 at 0.3 eV, the lowest energy that is looked at, so no onset is given. A clear window, in which it stays under 1 just above the plasmon, is looked for only where the plasmon lies under 5 eV.", "At 633 nm, by axis, ε is −6.1 + 16i along a, 12 + 32i along b and −1.0 + 14i along c. Depending on the polarisation, it reflects 59% along a, 57% along b and 49% along c, a contrast of 10 points.", "The absorption of a small sphere of it in water has no strong, clear peak between 0.5 and 5 eV, but rises to 52 μm² per μm³ by 5 eV. The sphere's plasmon needs ε₁ near −3.5 and a small ε₂.", "From 0.37 eV to 2.29 eV, ε₁ is negative for one polarisation and positive for another, and that is the widest of several such stretches. But to count as hyperbolic it has to be larger in size than ε₂ in both, and no such range is 0.05 eV wide. Within that stretch it comes nearest at 1.39 eV, where ε is −12 + 27i along a, 20 + 28i along b and −12 + 16i along c."]}, "run_times": {"this_property": ["r²SCAN single point with independent-particle optics (10 atoms, 432 k-points, 134 bands, k·p interpolation between the k-points): 2.5 min on 4 vCPUs (AMD EPYC)."]}}